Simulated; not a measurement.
{"formula": "Ba3AlS4Cl", "space_group": "Pnma", "property": "lattice thermal conductivity", "of": {"temperature_K": 300}, "method": {"name": "the phonons' Boltzmann equation with three-phonon, four-phonon and isotope scattering, and wave-like tunnelling between branches, on forces from r²SCAN+rVV10", "program": "The DFT code, phono3py 4.13 and FourPhonon 1.3, with our own scripts for the force constants", "known_error": "In our test of r²SCAN near 300 K on 44 crystals that are bonded in three dimensions, it lay typically 13% above single crystals' measured values and 50% above polycrystals', and one in ten was off by a factor of 2."}, "notes": ["The conductivity is a mean over directions, for the perfect lattice as it is at 0 K, whether or not that survives to this temperature.", "The force constants were fitted to the forces in 40 randomly displaced supercells, with Born charges found by perturbation theory with r²SCAN.", "The strongest bonds set the cubic forces' share, which says little of a loosely held atom.", "The carriers' medians are weighted by the heat that each mode carries, and that of the free path needn't be the product of the other two. These medians follow whichever modes still carry the heat, so more scattering can raise them.", "Branches are counted from the lowest at each wavevector.", "The phonons' mesh has 125 wavevectors, and a listed mode's share of the heat is that of all its equivalent wavevectors together. The modes nearest Γ also stand for the longer waves that the mesh misses, so their shares, and those of the lowest frequencies, depend on the mesh.", "Tunnelling between branches is in the conductivity, and is left out of the shares of the heat and of the medians.", "An element's sites are numbered in the order in which the structure lists them.", "Wavevectors q are in the reciprocal axes of the conventional cell.", "The remaining notes are on the crystal's structure and ground state.", "The gap in r²SCAN+rVV10 is typically 20 to 30% too narrow, by our tests."], "values": {"conductivity_W_per_m_K": 0.85, "conductivity_by_axis_W_per_m_K": {"a": 0.81, "b": 0.92, "c": 0.83}, "isotopically_pure_conductivity_W_per_m_K": 0.86, "conductivity_in_100_nm_grains_W_per_m_K": 0.7, "conductivity_by_axis_within_one_100_nm_grain_W_per_m_K": {"a": 0.65, "b": 0.78, "c": 0.66}, "frequency_below_which_heat_is_carried_in_100_nm_grains_cm-1": {"50%": 37, "90%": 113}, "percent_of_heat_by_the_lowest_three_branches_in_100_nm_grains": 69, "lattice_thermal_diffusivity_mm2_per_s": 0.61, "isochoric_heat_capacity_MJ_per_m3_K": 1.39, "heat_carriers": {"median_free_path_nm": 22, "median_speed_km_per_s": 2.1, "median_lifetime_ps": 9.0, "percent_of_heat_capacity_that_carries_half_the_heat": 0.48}, "frequency_below_which_heat_is_carried_cm-1": {"50%": 32, "90%": 92}, "percent_of_heat_by_frequency_cm-1": {"0 to 40": 69, "40 to 60": 14, "60 to 80": 4, "80 to 100": 4, "100 to 120": 1, "120 to 140": 1, "140 to 160": 1, "160 to 180": 1, "180 to 200": 1, "over 200": 4}, "percent_of_heat_by_branch": {"1": 25, "2": 23, "3": 28, "4": 2, "5": 3, "6": 0, "7 to 108": 19}, "modes_that_carry_the_most_heat": [{"branch": 3, "at": "q = (1/5, 0, 0)", "equivalent_wavevectors": 2, "frequency_cm-1": 23, "speed_km_per_s": 4.1, "lifetime_ps": 24, "percent_of_heat": 5.5}, {"branch": 3, "at": "q = (0, 0, 1/5)", "equivalent_wavevectors": 2, "frequency_cm-1": 32, "speed_km_per_s": 3.8, "lifetime_ps": 16, "percent_of_heat": 5.0}, {"branch": 3, "at": "q = (0, 1/5, 0)", "equivalent_wavevectors": 2, "frequency_cm-1": 32, "speed_km_per_s": 4.3, "lifetime_ps": 14, "percent_of_heat": 5.0}, {"branch": 3, "at": "q = (1/5, 0, 1/5)", "equivalent_wavevectors": 4, "frequency_cm-1": 38, "speed_km_per_s": 3.5, "lifetime_ps": 11, "percent_of_heat": 4.8}, {"branch": 2, "at": "q = (0, 1/5, 1/5)", "equivalent_wavevectors": 4, "frequency_cm-1": 24, "speed_km_per_s": 2.1, "lifetime_ps": 21, "percent_of_heat": 3.2}, {"branch": 3, "at": "q = (1/5, 1/5, 0)", "equivalent_wavevectors": 4, "frequency_cm-1": 38, "speed_km_per_s": 3.9, "lifetime_ps": 6.3, "percent_of_heat": 2.9}, {"branch": 2, "at": "q = (1/5, 1/5, 0)", "equivalent_wavevectors": 4, "frequency_cm-1": 21, "speed_km_per_s": 2.3, "lifetime_ps": 17, "percent_of_heat": 2.9}, {"branch": 2, "at": "q = (1/5, 1/5, 1/5)", "equivalent_wavevectors": 8, "frequency_cm-1": 28, "speed_km_per_s": 2.1, "lifetime_ps": 10, "percent_of_heat": 2.8}], "heat_capacity_weighted_anharmonic_linewidth_percent_of_frequency": 3.7, "cubic_forces_at_classical_thermal_displacements_percent_of_harmonic": 19, "four_phonon_percent_of_heat_carrying_phonons_scattering": 9, "tunnelling_percent_of_conductivity": 22}, "structure": {"cell": {"a": 12.223, "b": 9.564, "c": 8.426}, "sites": [["Ba", "4c", 0.0207, 0.25, 0.0888], ["Ba", "8d", 0.1677, 0.0209, 0.5865], ["Al", "4c", 0.3945, 0.25, 0.8112], ["S", "4c", 0.2151, 0.25, 0.8644], ["S", "4c", 0.4925, 0.25, 0.0349], ["S", "8d", 0.0723, 0.5503, 0.1884], ["Cl", "4c", 0.2687, 0.25, 0.3318]], "relaxed_in": "r²SCAN+rVV10", "starting_structure": "a measured one from the Crystallography Open Database"}, "ground_state": {"method": "r²SCAN+rVV10", "program": "dft", "energy_above_hull_meV_per_atom": 0, "magnetic_order": "none"}, "notes_on_the_results": {"notes": ["The conductivity would be 8% higher without four-phonon scattering, and unchanged in the relaxation-time approximation.", "Our own correction for the longest sound waves, which phono3py's mesh samples poorly, gives 16% of the conductivity.", "The grains' walls are taken to scatter every phonon. The conductivity in grains includes 0.19 W/(m K) of tunnelling, which was calculated again with the walls' scattering added to the modes' widths. The values by axis within one grain include tunnelling.", "Tunnelling isn't calculated again for the mean values without four-phonon scattering and with one isotope of each element, but is held at 0.19 W/(m K).", "By the fitted force constants, the lowest optical mode at Γ is 48 cm⁻¹, moving the atoms mostly along b, with 77% of its kinetic energy on Ba (67% on Ba2) and 18% on S; and the lowest mode of the waves that double the cell, at q = (1/2, 0, 0), is 30 cm⁻¹, moving the atoms mostly along b, with 71% of its kinetic energy on Ba (50% on Ba2 and 21% on Ba1) and 21% on S. Under 40 cm⁻¹ the fit can be off by tens of cm⁻¹, and can hide a weak instability. A mode can be low because its atoms are heavy, so these shares needn't show which atom is held most loosely.", "A separate calculation of its harmonic spectrum, by frozen waves, found no imaginary mode at its own wavevectors."]}, "run_times": {"this_property": ["Drawing of randomly displaced supercells: 2 s on 4 vCPUs (AMD EPYC).", "r²SCAN+rVV10 single point, 44 runs: from 11 s (108 atoms, 1 k-point) to 62 s (180 atoms, 2 k-points) on 16 vCPUs (AMD EPYC), summing to 19 min.", "r²SCAN DFPT permittivity and Born charges with their ground state (36 atoms, 12 k-points, further k-points of its own for the field's response): 35 s on 16 vCPUs (AMD EPYC).", "phono3py and FourPhonon, phonon Boltzmann transport with three-phonon scattering and randomly sampled four-phonon processes, after a fit of force constants to given forces (36 atoms, 125 three-phonon q-points): 6.0 min on 16 vCPUs (AMD EPYC).", "Together these used 6.8 vCPU-hours."]}}